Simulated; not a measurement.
{"film": "amorphous In–Ga–Zn oxide (In:Ga:Zn = 1:1:2)", "defect": "an oxygen vacancy", "series": "Oxygen vacancies in amorphous In–Ga–Zn oxide (In:Ga:Zn = 1:1:2), from site to site", "method": "Plane-wave PAW DFT in our DFT code, at the one k-point (¼, ¼, ¼) and at the film's own fixed lattice. r²SCAN found the structures, with the middle of a smooth cutoff at 330 eV in the searches and then at 540 eV. HSE06, DD-PBE0 and HISS are single points at those structures, at 510 eV. DD-PBE0 has 1/ε∞ = 0.28 of exact exchange, by the film's calculated ε∞, and HISS is a double range-separated hybrid. An even number of electrons was relaxed without spin, and then tested for a lower magnetic state in r²SCAN, but in the hybrids only at saddles with a narrow gap. \"HSE06, relaxed\" is no single point, but has each structure converged again in HSE06. At each charge DFT relaxed starting structures about the site, and for a full shell that stayed there a learned potential proposed more. The lowest form at the site was taken, which needn't be the lowest in the cell. Where hops were searched, it then settled, step by step, into any lower minimum that it reaches with its electrons kept, either over less than 0.2 eV or, if that minimum is no hop away, by a way no higher than its lowest hop. Values are for the settled form unless they say otherwise. A vacancy lies at that O site of the perfect film which is left over when all O are matched to those by the least movement, so it can move while trapped electrons stay on some of the same metals. An ionised one often settles at another site, and its main level then includes that move. Annealing, which wasn't done, would let an ionised one find lower sites and the glass close up further about it, and so raise its levels. A formation energy has the Fermi level at the conduction edge, counts O from ½O₂ and H from ½H₂ at rest, and has Kumagai and Oba's correction for a charge's images. A level (q/q′) is the Fermi level at which those charges tie. Levels are counted from the same method's conduction edge in the perfect cell, with its atoms at rest, so a negative one is in the gap and a positive one in the band. That edge is at Γ, from a 2×2×2 mesh. Electrons that spread over more than a quarter of the atoms are the band's, and give no value. Atoms' shares and charges, lengths and harmonic wavenumbers are r²SCAN's. A free energy adds the ideal gas and three modes for each atom that comes or goes, and no other change in the film's vibrations or edges. To see whether the glass itself had relaxed, each full shell's form was undone, with any missing O put back in the best of up to 25 holes. A form one hop away wasn't, and may include such a gain. It's the end of one of the lowest few hops, and others may end lower. In, Ga and Zn count as bonded to O within 2.65, 2.35 and 2.5 Å, and to H within 2.45, 2.2 and 2.25. A bond to O is broken or made if it passes that by 0.15 Å on both sides. Coordinates are in Å from the O, the vacant site, the H or the middle of two H.", "film's_making": "The film is modelled by 8 cubic, periodic and stoichiometric cells of 162 atoms, with no surface and no hydrogen of their own. A learned potential cooled each from a melt, at 30 K/ps from 1,900 to 700 K, at no pressure. Most compositions were cooled more slowly, but those like this one then tend to crystallise. r²SCAN relaxed the cells to zero pressure, though a cube keeps a shear stress of about 1 GPa, and aged them: it put a vacancy (neutral, and +2) or a proton at each O, or a hydride beside each metal atom, relaxed, undid that and relaxed again, and kept any form that was over 0.04 eV lower with no O–O or metal–metal bond. A wider search can still find lower ones. A sputtered or ALD film isn't made so, and its structure may differ.", "known_errors": "At 34 sites r²SCAN's search was repeated with twice the effort and another seed. Of their 60 forms, 49 kept their energy within 0.05 eV. Seven came out lower, by up to 0.4 eV (about 30% of r²SCAN's gap), and four higher, by up to 0.75. Forms in five compositions were relaxed again in cells eight times as large, in r²SCAN at the lower cutoff and with no new search. Some bare vacancies then gave their electrons to the band, and fell by 0.4 to 1.5 eV (30% of r²SCAN's gap or more), so the small cell can hold forms that a film wouldn't. They were all three neutral ones whose filled level lay within 0.3 eV of the conduction edge, three of 13 from there to 0.7, and seven of nine at +1 within 0.6, but none of 13 deeper forms. With electrons kept at the defect, 39 levels moved by 0.05 eV (root mean square; 4% of that gap), and 81 formation energies by 0.06, but 20 others, in which more than five atoms move over 0.5 Å, by 0.18 (15%). At the same structures, 16 r²SCAN levels differed in VASP by 0.04 eV, and 40 formation energies by 0.07 (root mean squares; 3 and 5% of the gap). From each method's conduction edge, 29 levels lay on average 0.57 eV higher in r²SCAN than in the RPA with G₀W₀'s edge, and 0.40 higher in HSE06 (19 and 14% of G₀W₀'s gap). DD-PBE0's and HISS's differed from the RPA's by 2 and 5% of it (root mean squares), though their gaps are 17% wider. Where the ionised vacancy barely stays at its site, how far it settles depends on the search. ", "lab_check": "We found no measured thermodynamic level or formation energy of this defect in an amorphous film, so those and their trends with composition are unchecked. In crystalline ZnO, each method makes the vacancy deep, with no stable +1 charge, as is observed. Its filled level's depth there was 32% (1.0 eV) less than its absorption peak's energy in HSE06, which misses our bar of 0.8 eV, and 9 to 11% less in DD-PBE0 and HISS. With no bar set, 53 neutral vacancies' filled levels in amorphous InGaZnO₄ were compared with the mean optical depths of states in two sorts of transistor, which were put down to vacancies only by comparison with DFT. On average HSE06's were 17 and 31% too shallow, DD-PBE0's 36 and 13% too deep, and HISS's within 15%. HSE06's gap of amorphous InGaZnO₄ is 21% under measured ones, and DD-PBE0's and HISS's are 8 to 9% over.", "cell": {"atoms": "In18 Ga18 Zn36 O90", "side_Å": 12.83, "film's_density_g/cm³": 5.67}, "site": "cell 5, site 159 (Ga2Zn), an O that was chosen at random, apart from its cell's others", "that_O_in_the_perfect_film": {"its_metals_(and_how_many_O_each_has)": "Ga at 1.80 Å (4 O), Ga at 1.88 Å (4 O), Zn at 1.96 Å (4 O)", "Bader_charge_e": -1.29, "electron's_potential_energy_over_the_mean_at_O_eV": -0.2, "atoms_within_3.5_Å_xyz": "O 0.00 0.00 0.00; Ga 1.49 -0.14 1.01; Ga -1.45 0.69 0.98; Zn -0.14 -1.48 -1.28; O -2.20 -0.86 1.52; O 0.17 2.82 -0.75; O 2.28 -1.76 0.64; O -2.48 1.73 -0.15; O 1.18 0.11 2.83; O 2.80 1.17 0.93; O -1.80 -1.34 -2.27; O -0.14 -3.25 -0.30; O -1.19 1.76 2.52; O 2.36 1.01 -2.12; O 1.28 -1.63 -2.71; Zn 0.84 2.25 -2.46"}, "cell's_gap_eV": {"r²SCAN": 1.43, "HSE06": 2.56, "DD-PBE0": 3.55, "HISS": 3.47, "HSE06, relaxed": 2.6}, "calculated_static_permittivity_in_the_correction": 11.5, "charges": [{"charge": "+2", "starting_structures": "29, of which 5 went to another place or bonding", "has_settled_at_another_O_site": {"its_metals_(and_how_many_O_each_has)": "Zn at 1.93 Å (3 O), Zn at 1.95 Å (4 O), Zn at 2.05 Å (5 O), Zn at 2.08 Å (4 O)", "Bader_charge_e": -1.29, "electron's_potential_energy_over_the_mean_at_O_eV": 0.06}, "from_the_chosen_site_Å": 3.2, "film's_change": {"furthest_move": "O by 3.23 Å", "move_over_0.5_Å": "5 O, 6 Zn and 1 Ga", "bonds_broken": "1 In–O and 5 Zn–O", "bonds_made": "2 Ga–O and 5 Zn–O"}, "atoms_within_3.5_Å_xyz": "O -1.60 -0.68 -1.12; Zn 0.00 -1.40 -1.76; Zn 2.17 -0.18 1.19; Zn -2.46 -0.61 0.55; O 3.04 -0.33 -0.48; O 1.62 -1.92 1.96; O 1.80 1.36 2.26; O -1.86 -1.86 1.91; O 0.80 -0.27 -3.22; Ga -0.15 -2.60 2.10; O 1.47 -2.68 -1.39; O -2.81 0.87 1.74; O 1.36 2.86 -1.37", "formation_energy_eV": {"r²SCAN": 3.34, "HSE06": 3.65, "DD-PBE0": 4.53, "HISS": 4.67, "HSE06, relaxed": 3.69}, "of_which_the_images'_correction_in_r²SCAN_eV": 0.41, "formation_energy_at_the_chosen_site,_before_it_settles_eV": {"r²SCAN": 3.77, "HSE06": 3.98, "DD-PBE0": 4.85, "HISS": 4.89, "HSE06, relaxed": 4.02}}, {"charge": "+1", "starting_structures": "2, of which 1 gave electrons to the conduction band", "trapped_electrons": {"of_the_highest_filled_level": "Ga with 3 O has 25% (and gains 0.53 e), Ga with 3 O has 9% (and gains 0.25 e)", "closest_of_those_metals": "Ga–Ga at 2.90 Å, against 3.05 in the perfect film"}, "film's_change": {"furthest_move": "Zn by 0.41 Å"}, "trapped_electrons'_Kohn–Sham_level_eV": {"r²SCAN": -1.37, "HSE06": -2.16, "DD-PBE0": -3.1, "HISS": -2.89, "HSE06, relaxed": -2.03}, "formation_energy_eV": {"r²SCAN": 4.89, "HSE06": 5.12, "DD-PBE0": 5.61, "HISS": 5.94, "HSE06, relaxed": 5.13}, "of_which_the_images'_correction_in_r²SCAN_eV": 0.14}, {"charge": "0", "starting_structures": "26, of which 6 gave electrons to the conduction band", "trapped_electrons": {"of_the_highest_filled_level": "Ga with 3 O has 17% (and gains 0.76 e), Ga with 3 O has 9% (and gains 0.40 e)", "closest_of_those_metals": "Ga–Ga at 2.54 Å, against 3.05 in the perfect film"}, "film's_change": {"furthest_move": "Ga by 0.35 Å"}, "atoms_within_3.5_Å_xyz": "Ga 1.16 -0.02 0.93; Ga -1.28 0.69 0.96; Zn -0.05 -1.55 -1.27; O -2.10 -0.86 1.46; O 2.14 -1.63 0.62; O 0.19 2.79 -0.75; O -2.37 1.67 -0.21; O 2.63 1.19 0.90; O 1.11 0.13 2.84; O -1.72 -1.31 -2.19; O -0.15 -3.23 -0.25; O 2.32 1.02 -2.13; O -1.22 1.79 2.53; O 1.32 -1.63 -2.70", "trapped_electrons'_Kohn–Sham_level_eV": {"r²SCAN": -1.14, "HSE06": -1.92, "DD-PBE0": -2.83, "HISS": -2.56, "HSE06, relaxed": -1.92}, "formation_energy_eV": {"r²SCAN": 3.97, "HSE06": 3.86, "DD-PBE0": 3.93, "HISS": 4.3, "HSE06, relaxed": 3.86}, "a_lower_form_one_hop_away": {"hop": "the vacancy moves", "barrier_in_r²SCAN_eV": 1.54, "formation_energy_eV": {"r²SCAN": 3.17, "HSE06": 2.97, "DD-PBE0": 3.02, "HISS": 3.35, "HSE06, relaxed": 2.96}}}], "level_(+2/0)_from_the_conduction_edge_eV": {"r²SCAN": 0.31, "HSE06": 0.11, "DD-PBE0": -0.3, "HISS": -0.18, "HSE06, relaxed": 0.09}, "that_level_with_the_lower_forms_one_hop_away_eV": {"r²SCAN": -0.08, "HSE06": -0.34, "DD-PBE0": -0.75, "HISS": -0.66, "HSE06, relaxed": -0.36}, "stable_charge_at_the_conduction_edge,_before_any_hop": {"r²SCAN": "+2", "HSE06": "+2", "DD-PBE0": "0", "HISS": "0", "HSE06, relaxed": "+2"}, "those_methods_agree_on_it": false, "levels_with_every_charge_at_the_chosen_site_eV": {"(+2/0)": {"r²SCAN": 0.1, "HSE06": -0.06, "DD-PBE0": -0.46, "HISS": -0.3, "HSE06, relaxed": -0.08}, "(+2/+1)": {"r²SCAN": 1.12, "HSE06": 1.13, "DD-PBE0": 0.76, "HISS": 1.05, "HSE06, relaxed": 1.11}, "(+1/0)": {"r²SCAN": -0.92, "HSE06": -1.25, "DD-PBE0": -1.68, "HISS": -1.64, "HSE06, relaxed": -1.27}}, "correlation_energy_U_there,_the_second_electron's_level_less_the_first's_eV": {"r²SCAN": -2.04, "HSE06": -2.39, "DD-PBE0": -2.44, "HISS": -2.68, "HSE06, relaxed": -2.38}, "notes": ["In r²SCAN, HSE06 and relaxed HSE06, the other charge is the stable one after that hop."], "note_on_the_runs": "A run of rough relaxations has up to four, with the time of all and the steps of the longest.", "run_times": ["rough r²SCAN relaxations of a search, in our DFT code, 40 runs (161 to 162 atoms): 48 to 625 s each on 8 vCPUs (AMD EPYC, Intel Xeon).", "relaxations with a learned potential, and not DFT, 2 runs (161 atoms): 5 s each on one shared H100.", "r²SCAN relaxation and single point, in our DFT code, 5 runs (161 to 162 atoms): 205 to 623 s each on 8 vCPUs (AMD EPYC, Intel Xeon).", "single points in HSE06, DD-PBE0, HISS, with the search for lower states, in our DFT code, 5 runs (161 to 162 atoms): 36 to 131 s each on one H200.", "HSE06 relaxation and single point, in our DFT code, 5 runs (161 to 162 atoms): 22 to 58 s each on one H200.", "the molecule O₂ in each method, in our DFT code (2 atoms): 54 s on one H200.", "r²SCAN force constants by finite differences, in our DFT code (162 atoms): 311 s on 8 vCPUs (AMD EPYC).", "single points in r²SCAN, HSE06, DD-PBE0, HISS, with the search for lower states, in our DFT code (162 atoms): 134 s on one H200.", "single points in HSE06, with the search for lower states, in our DFT code (162 atoms): 33 s on one H200."]}